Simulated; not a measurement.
{"formula": "La6YMg", "space_group": "P4/mmm", "property": "relaxed structure and formation energy", "method": {"name": "r²SCAN", "program": "dft", "known_error": "On alloys and other crystals with few anions or none in our tests, it missed measured formation enthalpies by 0.05 eV per atom and volumes by 1.5% on average. Its competing phases and elements may have used any of our builds. Put on one zero, their energies agreed within 0.13 meV per atom in nine of ten, but about one magnetic run in fifty ended in another state."}, "notes": ["The hull is built from a list of measured and predicted phases of these elements, in the same method. Most of those were relaxed by a learned potential and then loosely by DFT, which in a few left the potential's cell as it was.", "In our tests the cohesive energies of 22 transition metals missed by 0.4 eV per atom on average, and a compound carries its elements' errors in proportion.", "The states at the Fermi level are averaged over about 0.1 eV.", "A label such as La1 counts that element's sites, in the structure's order.", "The formation energy is relative to double hcp La, hcp Y (ferromagnetic in r²SCAN, unlike the real metal; the moments lower that metal by about 40 meV per Y atom) and hcp Mg.", "Our list of phases has no other structure of this formula, so none was compared."], "caution": "Some of these results are doubtful; see the notes after them.", "structure": {"cell": {"a": 5.229, "c": 10.527}, "sites": [["La", "1a", 0, 0, 0], ["La", "1b", 0, 0, 0.5], ["La", "4i", 0, 0.5, 0.2531], ["Y", "1c", 0.5, 0.5, 0], ["Mg", "1d", 0.5, 0.5, 0.5]], "relaxed_in": "r²SCAN", "before_relaxation": {"source": "a calculated one from the Alexandria database", "space_group": "P4/mmm", "cell": {"a": 5.175, "c": 10.37}, "sites": [["La", "1a", 0, 0, 0], ["La", "1b", 0, 0, 0.5], ["La", "4i", 0, 0.5, 0.2522], ["Y", "1c", 0.5, 0.5, 0], ["Mg", "1d", 0.5, 0.5, 0.5]]}}, "values": {"formation_energy_eV_per_atom": -0.014, "energy_above_hull_meV_per_atom": 26, "cohesive_energy_eV_per_atom": 3.69, "band_gap_eV": 0.0, "states_at_fermi_level_per_eV_per_atom": 1.1, "unenhanced_sommerfeld_coefficient_mJ_per_K2_per_mol_of_atoms": 2.6, "density_g_per_cm3": 5.46, "volume_Å3_per_atom": 35.98, "magnetic_order": "antiferromagnetic", "kind_of_order_is_decided_in_this_method": true, "net_moment_μB_per_formula_unit": 0.0, "dimensions_of_bonding": 3, "is_polar": false, "nearest_neighbours_Å": {"La–La": 3.69, "La–Mg": 3.69, "La–Y": 3.7}, "neighbours": {"La1": "4 Y at 3.70 Å and 8 La at 3.73 Å [cuboctahedron]", "La2": "8 La at 3.69 Å and 4 Mg at 3.70 Å [cuboctahedron]", "La3": "8 La (2 at 3.69, 4 at 3.70 and 2 at 3.73 Å), 2 Mg at 3.69 Å and 2 Y at 3.73 Å [cuboctahedron]", "Y": "12 La (4 at 3.70 and 8 at 3.73 Å) [cuboctahedron]", "Mg": "12 La (8 at 3.69 and 4 at 3.70 Å) [cuboctahedron]"}, "energy_above_that_mixture_meV_per_atom": 26}, "notes_on_the_results": {"notes": ["DFT reaches this structure both by itself and after a learned potential has taken the relaxation's first steps. No distortion of lower symmetry was looked for, except any that an order of spins or orbitals brings, so the crystal may be unstable against one.", "Only some starts reach its moments, and DFT often gives such a metal moments that the real one lacks, so this one's may not be real."]}, "run_times": {"relaxation_and_ground_state": ["The learned potential PET-MAD, first guess at the structure, which DFT may not use (8 atoms): 16 s on 4 vCPUs (AMD EPYC).", "r²SCAN single point, 16 runs: from 9 s (8 atoms, 128 k-points, light settings) to 88 s (16 atoms, 64 k-points, spin-polarised, light settings) on 4 vCPUs (AMD EPYC), summing to 9.3 min.", "r²SCAN single point, 3 runs (16 atoms, spin-polarised, light settings): from 21 s to 25 s (both of those: 64 k-points) on 16 vCPUs (AMD EPYC), summing to 68 s.", "r²SCAN relaxation, 7 runs: from 13 s (8 atoms, 300 k-points, 4 steps) to 59 s (16 atoms, 147 k-points, spin-polarised, 3 steps) on 16 vCPUs (AMD EPYC), summing to 3.8 min.", "r²SCAN relaxation, 2 runs (8 atoms, 4 steps): 17 s (64 k-points) and 26 s (128 k-points) on 4 vCPUs (AMD EPYC).", "r²SCAN single point with band energies (16 atoms, 147 k-points, bands at 58 k-points, spin-polarised): 83 s on 16 vCPUs (AMD EPYC).", "Together these used 2.4 vCPU-hours."]}}